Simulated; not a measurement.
{"formula": "LaMnInTe3", "space_group": "Cmcm", "property": "Bader charges", "method": {"name": "r²SCAN+rVV10, with Bader's analysis of the density", "program": "our DFT code", "known_error": "In our tests on over 100 crystals, our DFT code's and VASP's mean charges of an element differed by 0.01 e in the median, and by about 0.3 e at most, in perchlorates, where our DFT code's match a calculation with all the electrons."}, "notes": ["A Bader charge is not an oxidation state: in a salt it's usually smaller, and in an alloy it also counts how the atoms share the space.", "Our own script averages the atoms' charges, and gives any maximum of the density on a bond between two like atoms of a non-metal or metalloid to those atoms.", "The values leave out spin–orbit coupling.", "The remaining notes are on the crystal's structure and ground state.", "Without a U, the gap in r²SCAN+rVV10 of a compound with moments on an open d shell can be several times too narrow.", "r²SCAN+rVV10 can choose the wrong magnetic order, or give one to a crystal that really has none."], "structure": {"cell": {"a": 4.515, "b": 14.882, "c": 12.146}, "sites": [["La", "4a", 0, 0, 0], ["Mn", "4c", 0, 0.4655, 0.25], ["In", "4c", 0, 0.7576, 0.25], ["Te", "4c", 0, 0.0747, 0.25], ["Te", "8f", 0, 0.3577, 0.0709]], "relaxed_in": "r²SCAN+rVV10", "starting_structure": "a calculated one from the Open Quantum Materials Database"}, "values": {"mean_charges_e": {"La": 1.71, "Mn": 0.86, "In": 0.58, "Te": -1.05}, "mean_basin_volumes_Å3": {"La": 23.3, "Mn": 16.1, "In": 31.0, "Te": 44.5}}, "ground_state": {"method": "r²SCAN+rVV10", "program": "our DFT code", "energy_above_hull_meV_per_atom": 105, "magnetic_order": "antiferromagnetic"}, "run_times": {"this_property": ["Our DFT code, r²SCAN+rVV10 single point with Bader charges (24 atoms, 48 k-points, spin-polarised): 86 s on 16 vCPUs (AMD EPYC)."]}}